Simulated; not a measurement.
{"formula": "Mg2Pd3In2", "space_group": "R-3m", "property": "orbital make-up of the electronic states", "method": {"name": "r²SCAN, with Löwdin's projections of the states", "program": "our DFT code", "known_error": "In our tests on 61 crystals, our DFT code and VASP agreed within 0.05 eV on a centre and 1 point on a share nine times in ten, but another choice of orbitals often changes a share by 10 to 60% of itself, and typically moves a centre by 0.1 eV, or by 0.3 for an early metal's d and 0.7 for a metal's p."}, "notes": ["Our DFT code projects the states on free atoms' orbitals, made orthogonal by Löwdin's method, and our own script averages over energy, so counts and shares are approximate.", "A shell's centre is the mean energy of the middle 80% of its filled states, over all its element's atoms, and its marks are the means around their 10% and 90% points. Its count includes its share of the bonds, so a formally empty shell has one too.", "Energies are from the Fermi level, and states are counted down to −12 eV, or −17 for In 5s and In 5p. A shell may have gaps between its marks, so its centre is a mean and needn't be a level. Weight in a distant band can pull a mark far out, and the centre too.", "Densities of states are of both spins, and are converged to about 5%, except beside narrow peaks and in dips. Those at the Fermi level are averaged over about 0.1 eV, so beside a steep edge they take in its tail.", "The rest of the states lies in shells that aren't named, such as most elements' outer s, or in no orbital, as between the atoms. Most metals' empty p shells aren't projected on, so their neighbours' counts and shares take in part of that weight.", "These states are calculated without spin–orbit coupling, which would split In 5p."], "structure": {"cell": {"a": 4.556, "c": 21.613}, "sites": [["Mg", "6c", 0, 0, 0.1295], ["Pd", "3a", 0, 0, 0], ["Pd", "6c", 0, 0, 0.2559], ["In", "6c", 0, 0, 0.3858]], "relaxed_in": "r²SCAN", "starting_structure": "a calculated one from the Alexandria database"}, "values": {"filled_shells": {"Pd 4d": {"electrons_per_atom": 9.5, "centre_eV": -3.23, "lower_mark_eV": -4.5, "upper_mark_eV": -2.1}, "In 5s": {"electrons_per_atom": 1.2, "centre_eV": -5.96, "lower_mark_eV": -8.2, "upper_mark_eV": -1.4}, "In 5p": {"electrons_per_atom": 2.4, "centre_eV": -3.11, "lower_mark_eV": -6.1, "upper_mark_eV": -0.4}}, "states_at_the_fermi_level_per_eV_per_atom": 0.31, "mean_states_per_eV_per_atom_in_ranges_from_the_fermi_level": {"−1.5 to 0 eV": 0.38, "−0.3 to 0 eV": 0.33, "0 to 0.3 eV": 0.28, "0 to 1.5 eV": 0.28}, "shares_at_the_fermi_level_percent": {"In 5p": 45, "Pd 4d": 22, "In 5s": 6, "the rest": 26}, "states_at_the_fermi_level_per_eV_per_atom_of_its_element": {"Pd 4d": 0.16, "In 5s": 0.069, "In 5p": 0.49}}, "ground_state": {"method": "r²SCAN", "program": "our DFT code", "energy_above_hull_meV_per_atom": 49, "magnetic_order": "none"}, "notes_on_the_results": {"notes": ["Within 1.5 eV of the Fermi level the density of states, per eV and atom and averaged over about 0.1 eV, is highest (0.45) at −0.55 eV. Within 1.5 eV of the Fermi level it is lowest (0.24) at +0.85 eV."]}, "run_times": {"this_property": ["Our DFT code, r²SCAN single point with density of states (7 atoms, 9×9×9 k-mesh, 17×17×17 k-mesh for the density of states): 28 s on 16 vCPUs (AMD EPYC)."]}}